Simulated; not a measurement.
{"title": "On GaF₃(01-12) with one added GaF₃ unit, one Ga atom takes 1 TMEDA", "sort": "ligand addition", "process": "A model of a step in thermal atomic layer etching. Materials and reagents are varied systematically, so this pair needn't be a known or workable etch.", "surface": "GaF₃(01-12) with one added GaF₃ unit. The reacting atom is the added Ga. It starts with 6 F as neighbours, of which 1 F is terminal.", "notation": "Each energy is that of its equation's right side less the left, so it's negative where energy is released. What isn't in square brackets is a gas. TMEDA is tetramethylethylenediamine.", "series": [{"series": "On fluorides and fluorinated surfaces, a metal atom takes 1 TMEDA", "what_changes": "the surface", "here": "GaF₃(01-12) with one added GaF₃ unit"}, {"series": "On surfaces of GaF₃, a metal atom takes 1 TMEDA", "what_changes": "the face or the site", "here": "GaF₃(01-12) with one added GaF₃ unit"}, {"series": "On GaF₃(01-12) with one added GaF₃ unit, one Ga atom takes 1 of a neutral base", "what_changes": "the ligand", "here": "TMEDA"}], "method": {"slab": "The slab was cut from the crystal, at r²SCAN+rVV10's lattice, as a stoichiometric and nonpolar one whose ending the learned potential PET-MAD chose. Both its sides were relaxed in r²SCAN+rVV10 before its lowest atoms were held. One formula unit was then put on top, in the lowest place that the potential found, as a model of a rough surface. For this record DFT relaxed all but the 56 held atoms of the slab's 196 (Ga₄₉F₁₄₇), in a periodic cell of 14.21 by 14.21 Å at 86° (2.01 nm²) that is 32.5 Å high.", "dft": "Plane-wave PAW DFT in our DFT code, with a cutoff of 570 eV (around which the plane waves fade out), the Γ point alone, Gaussian smearing of 0.02 eV and a dipole correction. Each gas is one molecule in a box, at the same cutoff. Structures were converged on r²SCAN+rVV10's own forces, to 0.03 eV/Å unless a doubt says otherwise, by our optimiser, in which a learned potential only chooses the next point. Each energy is then a single point with a search for lower electronic states, magnetic ones included. The values in HSE06-D3(BJ), rev-vdW-DF2, RPBE and ωB97M-V are such single points on r²SCAN+rVV10's structures, and not those methods' own minima or saddles. RPBE has no dispersion term, so can put a state that dispersion binds, as it does a large adsorbed molecule, far too high.", "search": "Each changed surface was searched with the potential PET-MAD-S 1.6, learned from r²SCAN without spin, with D3(BJ) added, in 144 to 480 relaxations from random starts, short hot dynamics, ligands placed anew and hops of anions. Only forms in which every ligand is whole and bonded to the reacting atom, and no other metal atom has moved by over 1.6 Å, were counted. Those counts include a deeper search, from new starts and with more moves of anions, for the surface without its Ga atom and 3 F. For the surface with 1 TMEDA on its Ga atom, DFT also relaxed a form that was found from another start. The vacancy was also searched without the limit on moves, which gained 0.1 eV at most. Molecules' shapes and spins were searched with the learned potential OrbMol-v2. DFT relaxed the lowest one or few of each, and its own lowest is given. A lower form may exist.", "crystal": "The bulk crystal is GaF₃ in the space group R-3c, relaxed in r²SCAN+rVV10, with a 5×5×5 mesh of k-points."}, "known_errors": ["This sort of step hasn't been checked against measurements on surfaces.", "A search with twice the effort and another seed led DFT to a form of one of the changed surfaces over 0.1 eV lower in 11 of 46 repeated cases (by up to 1.33 eV). Those repeats were made without any deeper search. On halides, slabs with 1.5 to 2.1 times the atoms changed 12 cases' energies by 0.076 eV on average (2.1% of their mean size), and by at most 0.22. VASP, on the same structures and where it found the same total moments, changed 26 cases' energies by 0.035 eV on average (1.3% of their mean size), and by at most 0.18. A finer k-mesh changed 24 cases' energies by 0.007 eV on average (0.2% of their mean size), and by at most 0.08.", "With two or more ligands on the atom, one search alone can miss a far lower form. ", "Molecules and crystals passed our check of the changes between like cases, against measured or tabulated enthalpies, which include the vibrations that these energies lack. r²SCAN+rVV10's mean errors, with their shares of the enthalpies' mean size, were 0.17 eV (5%) for 19 sublimations of halides, 0.10 eV (9%) for 13 gaseous dimers and adducts, 0.31 eV (33%) for 9 gas reactions that each exchange two to four F for Cl (half of it from InF₃ alone) and 0.33 eV (35%) for 4 reactions that form gaseous acetylacetonates. In the first two groups its values mostly lie above the enthalpies. On r²SCAN+rVV10's structures the four shares were 4, 8, 50 and 52% in HSE06-D3(BJ); 11, 10, 39 and 46% in rev-vdW-DF2; 43, 42, 41 and 53% in RPBE; 4, 5, 35 and 24% in ωB97M-V.", "Energies are electronic ones, extrapolated to no smearing, with no zero-point, thermal or entropy terms and no spin–orbit coupling. They hold for this slab and coverage, and the slab's size wasn't varied for this case.", "These are differences between minima. No barrier was calculated, nor any decomposition of the ligands, and each gas is the one written molecule, though some would condense or form larger ones."], "values": [{"quantity": "energy to take up the last ligand", "definition": "[the starting surface] + TMEDA → [the surface with 1 TMEDA on its Ga atom]", "eV": {"r²SCAN+rVV10": -3.19, "HSE06-D3(BJ)": -3.09, "rev-vdW-DF2": -3.07, "RPBE": -1.97, "ωB97M-V": -3.2}, "agreement": "The 4 methods with dispersion agree on the sign, and span 0.13 eV, or 4% of r²SCAN+rVV10's value. RPBE, without dispersion, has the same sign as r²SCAN+rVV10."}, {"quantity": "energy for the atom to leave with its ligands", "definition": "[the surface with 1 TMEDA on its Ga atom] → [the surface without its Ga atom and 3 F] + GaF₃(TMEDA)", "eV": {"r²SCAN+rVV10": 3.83, "HSE06-D3(BJ)": 3.48, "rev-vdW-DF2": 3.2, "RPBE": 1.62, "ωB97M-V": 3.74}, "agreement": "The 4 methods with dispersion agree on the sign, and span 0.63 eV, or 16% of r²SCAN+rVV10's value. RPBE, without dispersion, has the same sign as r²SCAN+rVV10."}, {"quantity": "energy for the atom to leave as its plain halide", "definition": "[the starting surface] → [the surface without its Ga atom and 3 F] + GaF₃", "eV": {"r²SCAN+rVV10": 3.0, "HSE06-D3(BJ)": 2.49, "rev-vdW-DF2": 2.16, "RPBE": 0.95, "ωB97M-V": 2.8}, "agreement": "The 4 methods with dispersion agree on the sign, and span 0.84 eV, or 28% of r²SCAN+rVV10's value. RPBE, without dispersion, has the same sign as r²SCAN+rVV10."}, {"quantity": "energy of the whole removal from this site", "definition": "[the starting surface] + TMEDA → [the surface without its Ga atom and 3 F] + GaF₃(TMEDA)", "eV": {"r²SCAN+rVV10": 0.64, "HSE06-D3(BJ)": 0.38, "rev-vdW-DF2": 0.13, "RPBE": -0.34, "ωB97M-V": 0.54}, "agreement": "The 4 methods with dispersion agree on the sign, and span 0.51 eV, or 80% of r²SCAN+rVV10's value. RPBE, without dispersion, has the opposite sign to r²SCAN+rVV10."}, {"quantity": "energy of the whole removal from the bulk crystal", "definition": "[one Ga atom's share of the bulk crystal] + TMEDA → GaF₃(TMEDA)", "eV": {"r²SCAN+rVV10": 0.56, "HSE06-D3(BJ)": 0.43, "rev-vdW-DF2": 0.19, "RPBE": -0.15, "ωB97M-V": 0.49}, "agreement": "The 4 methods with dispersion agree on the sign, and span 0.37 eV, or 66% of r²SCAN+rVV10's value. RPBE, without dispersion, has the opposite sign to r²SCAN+rVV10."}], "notes": ["With 1 TMEDA, the Ga atom has moved 2.1 Å from its site."], "states": {"about": "All of these are r²SCAN+rVV10's, unless a key names another method. An atom's number is its place in the cell, and a bonded neighbour is any atom within about 1.3 times the sum of the covalent radii. A slab's gap and edges are those of the whole thin slab at its k-points, surface states and underside included, so they aren't the material's own. Where a molecule has no bound empty level, its LUMO is a state of its box. The dipole is the whole cell's, and is positive where its positive end is on top. Numbers differ from state to state. Positions are those of the reacting atom, its ligands and their bonded neighbours, or of the atoms around a vacancy, with the vacuum along +z.", "each": [{"state": "the starting surface", "formula": "Ga₄₉F₁₄₇", "bonded_neighbours_Å": {"Ga193": "F195 1.72, F194 1.91, F196 1.93, F177 1.97, F184 1.98, F172 2.29"}, "bonds_that_tie_it_to_the_surface_Å": {"Ga193": [1.91, 1.93, 1.97, 1.98, 2.29]}, "bader_charges_e": {"Ga193": 2.18}, "gap_eV": {"r²SCAN+rVV10": 4.47, "HSE06-D3(BJ)": 6.02}, "band_edges_from_the_vacuum_eV": {"r²SCAN+rVV10": {"highest_filled": -10.18, "lowest_empty": -5.71}, "HSE06-D3(BJ)": {"highest_filled": -11.37, "lowest_empty": -5.35}}, "dipole_e_Å": 0.08, "positions_Å": "F172 0.56 9.53 14.96; F177 -1.67 8.30 16.71; F184 1.10 10.98 16.79; Ga193 -0.15 9.48 17.13; F194 -1.40 10.79 16.54; F195 -0.20 9.50 18.85; F196 1.08 8.05 16.71"}, {"state": "the surface with 1 TMEDA on its Ga atom", "formula": "Ga₄₉C₆H₁₆N₂F₁₄₇", "other_starts_relaxed_by_dft_lie_higher_by_eV": [0.3, 0.39, 0.5, 0.5], "bonded_neighbours_Å": {"Ga193": "F97 1.75, F194 1.87, F184 1.92, N197 2.03, N202 2.08"}, "bonds_that_tie_it_to_the_surface_Å": {"Ga193": [1.87, 1.92]}, "ligands'_bonds_to_metal_atoms_Å": ["TMEDA: N197–Ga193 2.03, N202–Ga193 2.08"], "rise_from_its_starting_place_Å": 0.83, "bader_charges_e": {"Ga193": 2.01, "N197": -1.11, "N202": -1.1, "sum over the ligands": 0.45}, "gap_eV": {"r²SCAN+rVV10": 4.19, "HSE06-D3(BJ)": 5.28}, "band_edges_from_the_vacuum_eV": {"r²SCAN+rVV10": {"highest_filled": -7.71, "lowest_empty": -3.52}, "HSE06-D3(BJ)": {"highest_filled": -8.43, "lowest_empty": -3.14}}, "dipole_e_Å": 2.51, "positions_Å": "F97 0.43 9.98 18.66; F184 1.00 11.85 16.62; Ga193 -0.31 11.41 17.96; F194 -1.39 10.87 16.54; N197 0.45 12.88 19.13; C198 0.14 14.26 18.68; C199 1.92 12.72 19.27; C200 -0.22 12.57 20.42; C201 -1.72 12.51 20.21; N202 -2.05 11.59 19.08; C203 -2.33 10.21 19.58; C204 -3.24 12.09 18.35; H205 0.76 14.48 17.81; H206 -0.90 14.37 18.40; H207 0.39 14.96 19.48; H208 2.15 11.69 19.53; H209 2.28 13.39 20.07; H210 2.39 13.00 18.33; H211 0.03 13.33 21.16; H212 0.17 11.61 20.76; H213 -2.23 12.17 21.12; H214 -2.11 13.49 19.96; H215 -2.46 9.55 18.72; H216 -1.50 9.85 20.18; H217 -3.25 10.23 20.17; H218 -3.54 11.36 17.61; H219 -4.07 12.22 19.06; H220 -3.02 13.04 17.87"}, {"state": "TMEDA", "formula": "C₆H₁₆N₂", "bader_charges_e": {"N6": -1.03}}, {"state": "the surface without its Ga atom and 3 F", "formula": "Ga₄₈F₁₄₄", "other_starts_relaxed_by_dft_lie_higher_by_eV": [0.28, 0.46], "bonded_neighbours_Å": {"F172": "Ga44 1.84, Ga48 1.94", "F184": "Ga48 1.74", "F177": "Ga15 1.74", "Ga44": "F173 1.83, F96 1.84, F172 1.84, F171 1.85, F175 1.85", "Ga29": "F78 1.83, F135 1.84, F116 1.84, F77 1.85, F97 1.85"}, "gap_eV": {"r²SCAN+rVV10": 4.49, "HSE06-D3(BJ)": 6.03}, "dipole_e_Å": 0.01, "positions_Å": "Ga29 -2.14 11.32 14.68; Ga44 1.17 7.77 14.68; F172 1.01 9.45 15.44; F177 -2.69 8.33 16.70; F184 1.10 11.87 16.70"}, {"state": "GaF₃(TMEDA)", "formula": "GaC₆H₁₆N₂F₃", "bonded_neighbours_Å": {"Ga1": "F4 1.78, F2 1.79, F3 1.79, N10 2.15, N5 2.22"}, "bader_charges_e": {"Ga1": 2.02, "F2": -0.77, "F3": -0.77, "F4": -0.76, "N5": -1.07, "N10": -1.08}, "homo_lumo_gap_eV": {"r²SCAN+rVV10": 6.28, "HSE06-D3(BJ)": 6.71}, "positions_Å": "Ga1 7.58 10.00 8.73; F2 8.78 11.11 8.02; F3 6.57 9.49 7.34; F4 6.30 10.56 9.83; N5 8.83 9.99 10.57; C6 8.12 9.41 11.71; C7 9.21 11.37 10.88; C8 10.01 9.19 10.19; C9 9.56 7.87 9.60; N10 8.59 8.11 8.50; C11 9.30 8.26 7.21; C12 7.62 7.00 8.40; H13 7.28 10.06 11.95; H14 7.72 8.43 11.47; H15 8.78 9.32 12.58; H16 9.73 11.80 10.03; H17 9.84 11.40 11.78; H18 8.30 11.95 11.06; H19 10.66 9.01 11.05; H20 10.56 9.77 9.45; H21 10.42 7.30 9.23; H22 9.07 7.26 10.36; H23 8.57 8.53 6.45; H24 10.03 9.06 7.28; H25 9.79 7.32 6.95; H26 6.93 7.23 7.59; H27 8.14 6.06 8.21; H28 7.06 6.92 9.33"}, {"state": "GaF₃", "formula": "GaF₃", "bonded_neighbours_Å": {"Ga1": "F4 1.72, F2 1.72, F3 1.72"}, "bader_charges_e": {"Ga1": 2.07, "F4": -0.69}}]}, "run_times": ["r²SCAN+rVV10 relaxation in our DFT code, with the learned potential PET-MAD choosing the steps, 12 runs (192 to 220 atoms): 109 to 916 s each on 16 vCPUs (AMD EPYC, Intel Xeon).", "r²SCAN+rVV10 single point in our DFT code, with a search for lower electronic states, 12 runs (192 to 220 atoms): 132 to 796 s each on 16 vCPUs (AMD EPYC, AMD EPYC 9755, Intel Xeon).", "search for low forms with the learned potential PET-MAD and D3(BJ), 6 runs (192 to 220 atoms): 2,551 to 5,739 s each on 16 vCPUs (AMD EPYC, Intel Xeon).", "rev-vdW-DF2 single point in our DFT code, with a search for lower electronic states, 4 runs (192 to 220 atoms): 103 to 133 s each on 16 vCPUs (AMD EPYC, Intel Xeon).", "RPBE single point in our DFT code, with a search for lower electronic states, 4 runs (192 to 220 atoms): 83 to 169 s each on 16 vCPUs (AMD EPYC, Intel Xeon).", "HSE06-D3(BJ) single point in our DFT code, with a search for lower electronic states, 3 runs (192 to 196 atoms): 747 to 936 s each on 16 vCPUs (Intel Xeon).", "a run of our DFT code that needed more memory, 3 runs (192 to 196 atoms): 757 to 2,303 s each on 16 vCPUs (AMD EPYC, Intel Xeon).", "ωB97M-V single point in our DFT code, with a search for lower electronic states, 3 runs (192 to 196 atoms): 1,040 to 5,273 s each on 32 vCPUs (AMD EPYC, Intel Xeon).", "HSE06-D3(BJ) single point in our DFT code, with a search for lower electronic states (220 atoms): 38 s on one H100.", "ωB97M-V single point in our DFT code, with a search for lower electronic states (220 atoms): 92 s on one H100.", "search for a molecule's low forms with the learned potential OrbMol-v2, 3 runs (4 to 28 atoms): 16 to 60 s each on 8 vCPUs (AMD EPYC).", "r²SCAN+rVV10 relaxation of a molecule in our DFT code, with the learned potential OrbMol-v2 choosing the steps, 3 runs (4 to 28 atoms): 16 to 43 s each on 16 vCPUs (AMD EPYC).", "r²SCAN+rVV10 single point of a molecule in our DFT code, with a search for lower electronic states, 2 runs (4 to 24 atoms): 29 to 62 s each on 8 vCPUs (AMD EPYC).", "rev-vdW-DF2 single point of a molecule in our DFT code, with a search for lower electronic states, 2 runs (4 to 24 atoms): 20 to 32 s each on 8 vCPUs (AMD EPYC).", "RPBE single point of a molecule in our DFT code, with a search for lower electronic states, 2 runs (4 to 24 atoms): 10 to 18 s each on 8 vCPUs (AMD EPYC).", "HSE06-D3(BJ) single point of a molecule in our DFT code, with a search for lower electronic states, 2 runs (24 to 28 atoms): 10 to 14 s each on one H200.", "ωB97M-V single point of a molecule in our DFT code, with a search for lower electronic states, 2 runs (24 to 28 atoms): 22 to 26 s each on one H200.", "r²SCAN+rVV10 single point of a molecule in our DFT code, with a search for lower electronic states (28 atoms): 39 s on 16 vCPUs (AMD EPYC).", "rev-vdW-DF2 single point of a molecule in our DFT code, with a search for lower electronic states (28 atoms): 43 s on 16 vCPUs (AMD EPYC).", "RPBE single point of a molecule in our DFT code, with a search for lower electronic states (28 atoms): 25 s on 16 vCPUs (AMD EPYC).", "HSE06-D3(BJ) single point of a molecule in our DFT code, with a search for lower electronic states (4 atoms): 23 s on 8 vCPUs (AMD EPYC).", "ωB97M-V single point of a molecule in our DFT code, with a search for lower electronic states (4 atoms): 61 s on 8 vCPUs (AMD EPYC).", "r²SCAN+rVV10 single point of the bulk crystal in our DFT code, with a search for lower electronic states (8 atoms): 5 s on 16 vCPUs (AMD EPYC).", "rev-vdW-DF2 single point of the bulk crystal in our DFT code, with a search for lower electronic states (8 atoms): 5 s on 16 vCPUs (AMD EPYC).", "RPBE single point of the bulk crystal in our DFT code, with a search for lower electronic states (8 atoms): 4 s on 16 vCPUs (AMD EPYC).", "HSE06-D3(BJ) single point of the bulk crystal in our DFT code, with a search for lower electronic states (8 atoms): 56 s on 16 vCPUs (AMD EPYC).", "ωB97M-V single point of the bulk crystal in our DFT code, with a search for lower electronic states (8 atoms): 18 s on one H200."]}